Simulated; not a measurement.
{"formula": "BaSr2O3", "space_group": "Immm", "property": "point defect", "of": {"defect": "N on O's site", "site": ["O", "4j", 0.5, 0, 0.1783]}, "method": {"name": "HSE06 supercell at one k-point, with the atoms held where r²SCAN left them after a search in PBEsol, and corrected for its size", "program": "VASP 6.6.1, with our DFT code for the band gap and the permittivities, and pydefect 0.10.1 for the correction"}, "notes": ["Charges from +1 to −1 were calculated, in a supercell of 54 atoms whose images lie 11.2 Å apart. There, at one mean-value k-point, away from Γ, VASP relaxed eleven defect structures with PBEsol, and then, with r²SCAN, the best at each charge that the defect held. A relaxation stops, often at its first step in the second functional, once it is predicted to gain under 4 meV more in the first or 8 meV in the second, and that gain is counted. One that runs out of steps may have up to 50 meV left. The size correction (after Kumagai and Oba) uses a static permittivity of 24 to 33 by axis. Of two sites it is on the one that is lowest at a charge of −1, by 0.01 eV in PBEsol. Its other charges were started only there, and on another site its levels may differ.", "Each charge's spin was chosen at a k-point that splits degenerate levels, and in PBEsol unless another came close there, so a higher one may be the true one. Only the nearest neighbours are listed, so longer bonds may be left out.", "The remaining notes are on the crystal's structure and ground state.", "The gap in r²SCAN is typically 20 to 30% too narrow, by our tests."], "caution": "Some of these results are doubtful; see the notes after them.", "values": {"host_band_gap_eV": 3.92, "stable_charges": [1, 0, -1], "transition_levels": [{"charges": "+1/0", "above_valence_band_eV": 0.85, "below_conduction_band_eV": 3.07}, {"charges": "0/-1", "above_valence_band_eV": 2.22, "below_conduction_band_eV": 1.71}]}, "structure": {"cell": {"a": 3.726, "b": 5.301, "c": 11.267}, "sites": [["Ba", "2a", 0, 0, 0], ["Sr", "4i", 0, 0, 0.3316], ["O", "2d", 0.5, 0, 0.5], ["O", "4j", 0.5, 0, 0.1783]], "relaxed_in": "r²SCAN", "starting_structure": "a calculated one from the Alexandria database"}, "ground_state": {"method": "r²SCAN", "program": "our DFT code", "energy_above_hull_meV_per_atom": 25, "magnetic_order": "none"}, "notes_on_the_results": {"notes": ["VASP then ran HSE06 on three of the defect's structures and on the perfect cell, with the atoms held. Those are the states that were stable in r²SCAN or might become so, and the hybrid hasn't tested any other charge. The valence-band top is the perfect cell's highest level, moved by r²SCAN's step from its k-point to the true top, and the gap of 3.9 eV is HSE06's by our DFT code.", "As the Fermi level rises through the gap, the defect's charge goes from +1 to 0, then −1. (+1/0) lies 0.85 eV above the valence-band top and 3.07 eV below the conduction-band bottom. (0/−1) lies 2.22 eV above the valence-band top and 1.71 eV below the conduction-band bottom.", "Counting from the valence-band top, the study from r²SCAN's energies, in the same gap, has (+1/0) at 0.91 eV; (0/−1) at 2.24 eV.", "At a charge of −1, it has 4 Sr at 2.54 to 2.62 Å and 2 Ba at 2.69 Å, where O had 4 Sr at 2.54 to 2.65 Å and 2 Ba at 2.74 Å. At a charge of 0, with one unpaired electron and 82% of the atoms' spin on one N, it has 4 Sr at 2.58 to 2.72 Å and 2 Ba at 2.68 to 2.84 Å, where O had 4 Sr at 2.54 to 2.65 Å and 2 Ba at 2.74 Å. At a charge of +1, with two unpaired electrons and 82% of the atoms' spin on one N, it has 4 Sr at 2.68 to 2.78 Å and 2 Ba at 2.81 Å, where O had 4 Sr at 2.54 to 2.65 Å and 2 Ba at 2.74 Å.", "HSE06 often makes so wide a gap too narrow, by a few tenths of an eV or, in the widest, by over 2 eV, so levels may lie further from one edge or both than is given, and one just inside the true gap may be missed.", "Another form of this crystal is 4 meV per atom lower, so this one may be unstable to a distortion that this supercell can't hold."], "on_the_method": {"known_error": "Only two deep acceptors' levels were checked, which were 0.06 and 0.13 eV deeper than measured."}}, "run_times": {"this_property": ["Our DFT code, r²SCAN single point (6 atoms, 72 k-points): 7 s on 4 vCPUs (AMD EPYC).", "Our DFT code, HSE06 single point with band energies (6 atoms, 72 k-points, bands at 1 k-point): 9 s on 16 vCPUs (AMD EPYC).", "Our DFT code, r²SCAN single point with band energies (6 atoms, 243 k-points, bands at 4 k-points): 8 s on 4 vCPUs (AMD EPYC).", "Our DFT code, r²SCAN DFPT Γ-point phonons, permittivity and Born charges with their ground state (6 atoms, 135 k-points, further k-points of its own for the field's response): 19 s on 16 vCPUs (AMD EPYC).", "pydefect, finite-size charge corrections, 13 runs: 2 to 3 s each on 4 vCPUs (AMD EPYC), summing to 31 s.", "Its runs, timed or not, include those on the perfect crystal, and the semilocal search for the defect's structures."]}}